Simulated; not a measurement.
{"material": "amorphous In₃₈Sn₃₁Zn₃₁ oxide", "family": "amorphous oxide semiconductors", "design": {"base": "Zn", "second": "In", "second_percent": 38, "third": "Sn", "third_percent": 31, "fourth": null, "fourth_percent": 0}, "nominal_atomic_percent": {"In": 15.2, "O": 60.0, "Sn": 12.4, "Zn": 12.4}, "method": "One cell of this glass, which learned potentials quenched from the melt and DFT then relaxed. One cell's values scatter about the glass's. Springs kept the hot anions from pairing. So fast a quench leaves more disorder than a real glass has, and the composition may really crystallise or unmix. VASP then calculated the cells in r²SCAN+rVV10 at one k-point, without spin. A cell counts as relaxed if no force is over 0.15 eV/Å. A learned potential proposes how the ions follow a strain or a field, and directions in which it slides are pinned. That can leave one cell's modulus a fifth too high. The moduli are Voigt's averages, an upper bound. Neighbours are counted within 1.32 times the cation's usual distance to its three nearest anions, and their means are over the cations. The mean bond length averages each kind of bond's median. The formation energy is from the elements' crystals and molecules, whose runs had their own cutoff and k-meshes, with no correction. The electrons' responses are plain r²SCAN's. ε∞ is from our DFT code, by perturbation theory on a 3×3×3 mesh, with the cells as VASP had relaxed them. The ions' part of κ is VASP's, with Born charges from a finite field at one k-point. The spectrum is VASP's, of independent electrons on a 3×3×3 mesh, with the empty bands raised by HSE06's shift. Tauc's line is fitted where α is 30,000 to 200,000 per cm, and no gap is given where it ends well below the cells' lowest transitions. The index is at 633 nm, from our DFT code's ε∞, with that spectrum's dispersion.", "check_against_measurements": {"summary": "Against measurements on dense films and bulk glasses of oxides and oxynitrides, this method's mean error, and its root-mean-square error in a change, were: density 1% low and 5% (45 cases); Young's modulus 18% low and 21% (29 cases); index 1% high and 3% (34 cases); dielectric constant κ 3% low and 37% (76 cases); Tauc gap 13% low and 23% (31 cases, and 1 with no value). Over amorphous materials of all sorts, they were 1% high and 2% for 50 bond lengths, and 1% high and 13% for 53 coordination numbers. No formation energy or thermal conductivity was compared. Those cases had ε∞ from VASP's finite field at one k-point, so the index and κ with our DFT code's ε∞ haven't been compared with measurements.", "properties": {"density": {"bar": "met", "least_change_taken_as_resolved": "12%"}, "Young's modulus": {"bar": "missed, with an error in a change of 21% (23% among films), against a bar of 11% and 64% for predicting no change", "least_change_taken_as_resolved": "26%"}, "refractive index": {"bar": "missed, with an error in a change of 4.1% among films, against a bar of 3.5% and 19% for predicting no change", "least_change_taken_as_resolved": "7%"}, "dielectric constant κ": {"bar": "missed, with an error in a change of 37% (45% among films), against a bar of 15% and 90% for predicting no change", "least_change_taken_as_resolved": "57%"}, "mean bond length": {"bar": "missed, with an error in a change of 2.7% among films, against a bar of 2% and 22% for predicting no change", "least_change_taken_as_resolved": "4%"}, "mean coordination number": {"bar": "missed, with an error in a change of 13% (15% among films), against a bar of 10% and 69% for predicting no change", "least_change_taken_as_resolved": "17%"}}}, "atoms_in_the_cell": {"In": 16, "O": 63, "Sn": 13, "Zn": 13}, "density_g_per_cm3": 6.638, "youngs_modulus_gpa": 110.601, "mean_coordination": 5.5, "mean_bond_length_angstrom": 2.094, "formation_energy_ev_per_atom": -1.736, "static_dielectric_constant": 15.804, "refractive_index": 2.171, "bulk_modulus_gpa": 122.338, "shear_modulus_gpa": 40.984, "electronic_dielectric_constant": 4.44, "hse06_gap_between_levels_at_gamma_ev": 1.983, "failures": [], "structure_from_the_learned_potential": {"cubic_cell_side_angstrom": 10.96, "positions_angstrom": {"In": [[2.437, 5.798, 5.33], [5.075, 5.938, 1.757], [4.784, 3.952, 10.112], [4.555, 3.125, 7.039], [5.533, 7.913, 9.86], [9.503, 8.844, 4.726], [6.707, 5.891, 7.424], [4.85, 0.457, 9.664], [9.354, 0.815, 6.632], [8.972, 1.277, 2.562], [3.765, 8.291, 7.362], [3.343, 2.402, 4.074], [0.078, 9.568, 1.69], [10.613, 4.066, 0.834], [2.175, 6.581, 0.598], [10.929, 6.282, 3.311]], "O": [[8.893, 9.758, 6.547], [6.791, 3.273, 3.3], [8.723, 9.155, 0.616], [1.502, 1.826, 3.205], [10.242, 10.732, 3.245], [0.94, 8.247, 0.341], [4.268, 1.163, 7.795], [6.113, 4.335, 5.998], [0.684, 2.807, 10.642], [3.426, 10.431, 10.935], [5.916, 9.831, 10.936], [7.619, 1.991, 7.034], [3.299, 3.924, 5.502], [0.412, 9.486, 5.486], [8.666, 5.102, 7.677], [1.647, 7.177, 4.062], [4.894, 6.606, 8.236], [4.213, 1.234, 2.573], [6.993, 0.87, 1.792], [0.513, 4.687, 4.751], [3.949, 5.599, 0.01], [8.028, 1.011, 4.458], [6.638, 7.009, 0.512], [1.044, 0.077, 0.468], [4.393, 6.517, 4.702], [7.453, 7.7, 8.682], [6.835, 1.466, 9.878], [9.342, 0.944, 0.431], [0.228, 4.499, 7.592], [0.934, 5.347, 1.763], [6.533, 6.664, 3.159], [8.115, 10.143, 9.054], [9.063, 4.111, 10.164], [6.801, 7.568, 6.125], [3.344, 4.031, 8.53], [6.31, 4.188, 0.735], [10.408, 7.521, 8.113], [5.178, 1.904, 5.271], [10.821, 9.949, 9.421], [4.459, 2.136, 0.061], [9.365, 6.705, 10.431], [5.189, 9.509, 3.123], [9.994, 8.044, 2.709], [3.213, 7.895, 9.751], [6.265, 10.112, 5.652], [8.786, 3.821, 4.987], [3.666, 7.611, 1.838], [1.373, 1.438, 8.638], [6.305, 4.007, 8.662], [5.286, 9.507, 8.303], [10.88, 1.493, 5.453], [4.347, 4.051, 2.734], [9.611, 1.722, 8.572], [2.702, 0.693, 5.445], [1.94, 10.017, 2.877], [2.175, 6.882, 7.1], [7.708, 8.958, 3.59], [9.673, 6.705, 5.061], [9.806, 3.159, 2.534], [1.196, 5.506, 9.871], [8.879, 5.741, 1.928], [2.18, 9.652, 7.968], [3.919, 8.98, 5.408]], "Sn": [[8.033, 7.673, 2.009], [5.713, 8.111, 4.518], [7.648, 10.883, 10.943], [1.041, 0.117, 4.391], [10.323, 5.663, 9.009], [10.89, 1.044, 10.004], [9.285, 8.527, 9.529], [7.085, 2.639, 5.217], [1.875, 9.476, 10.003], [9.94, 5.011, 6.079], [5.563, 2.53, 1.784], [7.956, 2.839, 8.877], [7.088, 9.275, 7.324]], "Zn": [[6.652, 10.719, 3.672], [1.51, 3.377, 8.91], [4.56, 0.016, 5.811], [0.118, 2.928, 4.079], [7.843, 5.387, 0.152], [5.155, 4.811, 4.376], [2.589, 0.672, 1.575], [0.796, 8.41, 7.033], [2.947, 8.492, 3.626], [8.295, 4.449, 3.155], [2.345, 0.58, 7.344], [2.874, 5.991, 8.771], [4.486, 9.399, 1.353]]}}, "structure_relaxed_by_dft": {"cubic_cell_side_angstrom": 10.943, "positions_angstrom": {"In": [[2.426, 5.787, 5.34], [5.072, 5.923, 1.758], [4.754, 3.93, 10.095], [4.565, 3.125, 7.031], [5.508, 7.896, 9.853], [9.475, 8.849, 4.717], [6.694, 5.879, 7.412], [4.833, 0.444, 9.636], [9.347, 0.803, 6.603], [8.955, 1.309, 2.555], [3.758, 8.265, 7.332], [3.353, 2.399, 4.065], [0.053, 9.567, 1.67], [10.629, 4.102, 0.833], [2.177, 6.589, 0.597], [10.928, 6.294, 3.321]], "O": [[8.889, 9.722, 6.558], [6.847, 3.212, 3.25], [8.703, 9.134, 0.616], [1.516, 1.833, 3.175], [10.213, 10.727, 3.234], [0.925, 8.237, 0.337], [4.268, 1.15, 7.756], [6.126, 4.333, 5.974], [0.664, 2.815, 10.611], [3.419, 10.412, 10.914], [5.902, 9.801, 10.922], [7.606, 1.987, 7.016], [3.308, 3.925, 5.495], [0.395, 9.511, 5.488], [8.642, 5.067, 7.669], [1.629, 7.204, 4.116], [4.875, 6.584, 8.222], [4.222, 1.221, 2.572], [6.981, 0.844, 1.789], [0.524, 4.695, 4.755], [3.93, 5.57, 0.021], [8.042, 0.996, 4.463], [6.617, 6.99, 0.522], [1.037, 0.087, 0.464], [4.372, 6.526, 4.713], [7.432, 7.676, 8.678], [6.821, 1.465, 9.864], [9.322, 0.937, 0.429], [0.228, 4.477, 7.585], [0.977, 5.349, 1.796], [6.538, 6.617, 3.17], [8.091, 10.13, 9.039], [9.04, 4.099, 10.141], [6.779, 7.559, 6.125], [3.326, 4.014, 8.508], [6.295, 4.166, 0.716], [10.38, 7.491, 8.091], [5.183, 1.909, 5.252], [10.794, 9.926, 9.407], [4.44, 2.113, 0.063], [9.347, 6.701, 10.422], [5.172, 9.49, 3.123], [9.98, 8.039, 2.713], [3.204, 7.872, 9.765], [6.275, 10.108, 5.652], [8.779, 3.825, 4.973], [3.665, 7.59, 1.85], [1.395, 1.402, 8.648], [6.263, 3.98, 8.628], [5.269, 9.487, 8.292], [10.871, 1.51, 5.434], [4.372, 4.042, 2.746], [9.601, 1.717, 8.547], [2.7, 0.706, 5.421], [1.927, 10.002, 2.856], [2.157, 6.867, 7.105], [7.677, 8.932, 3.581], [9.651, 6.707, 5.066], [9.818, 3.174, 2.518], [1.17, 5.499, 9.885], [8.887, 5.734, 1.904], [2.182, 9.62, 7.952], [3.919, 8.996, 5.407]], "Sn": [[8.027, 7.649, 2.003], [5.707, 8.099, 4.509], [7.629, 10.858, 10.927], [1.038, 0.13, 4.363], [10.293, 5.642, 9.003], [10.865, 1.047, 9.989], [9.269, 8.511, 9.506], [7.087, 2.632, 5.192], [1.868, 9.466, 9.984], [9.926, 5.01, 6.074], [5.567, 2.509, 1.774], [7.942, 2.834, 8.851], [7.073, 9.26, 7.319]], "Zn": [[6.636, 10.715, 3.659], [1.499, 3.357, 8.872], [4.567, 0.031, 5.836], [0.141, 2.942, 4.06], [7.817, 5.37, 0.134], [5.13, 4.818, 4.391], [2.591, 0.689, 1.559], [0.784, 8.398, 7.007], [2.944, 8.495, 3.63], [8.289, 4.468, 3.149], [2.32, 0.567, 7.304], [2.861, 5.974, 8.771], [4.471, 9.383, 1.355]]}}, "run_times": ["r²SCAN response to a field in our DFT code, 4 runs (105 atoms): 31 to 35 s each on one H100."]}